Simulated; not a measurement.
{"material": "amorphous Si₇₄B₁₄Al₁₂ oxide", "nominal_atomic_percent": {"Al": 4.18, "B": 4.88, "O": 65.16, "Si": 25.78}, "how_its_cells_were_made": "The learned potential PET-MAD-S 1.6 cooled 6 melts of about 100 atoms (starting temperature 4300 to 4500 K) at 120 K/ps, with its pressure corrected to DFT's, to 45% of their starting temperature, and then to 300 K in a few ps. VASP, in r²SCAN+rVV10 without spin, then relaxed each glass's atoms and volume at 0 K. Springs kept the hot anions from pairing. So fast a quench leaves more disorder than a real glass has, and the composition may really crystallise or unmix.", "cell": "Number 2 of 6. One cell's values scatter about the glass's.", "atoms_in_the_cell": {"Al": 3, "B": 5, "O": 64, "Si": 26}, "structure": {"method": "A learned potential's quench, last relaxed in r²SCAN+rVV10 by our DFT code.", "cubic_cell_side_angstrom": 11.294, "positions_angstrom": {"Al": [[5.42, 6.22, 11.02], [0.41, 9.1, 5.29], [6.58, 4.91, 2.61]], "B": [[2.09, 10.95, 3.89], [1.25, 5.63, 5.6], [10.18, 8.64, 10.64], [4.05, 1.07, 9.74], [0.9, 6.73, 3.59]], "O": [[3.17, 10.17, 3.5], [8.3, 10.05, 4.21], [8.19, 2.98, 6.69], [9.92, 8.34, 5.4], [3.31, 1.26, 5.87], [5.76, 10.76, 3.96], [10.15, 1.29, 6.27], [9.11, 2.63, 4.21], [7.44, 8.9, 9.53], [2.12, 0.99, 3.57], [0.69, 6.65, 2.23], [11.24, 3.0, 7.95], [4.23, 4.98, 10.94], [9.24, 9.19, 0.15], [6.85, 5.29, 4.28], [5.1, 8.46, 2.82], [0.98, 7.88, 4.25], [7.64, 1.01, 2.79], [1.04, 10.53, 4.62], [6.49, 11.01, 8.36], [3.25, 10.21, 7.18], [2.53, 4.77, 1.98], [10.57, 9.32, 9.51], [11.16, 5.14, 9.5], [7.03, 6.09, 6.95], [4.65, 5.44, 7.4], [1.06, 5.52, 4.25], [9.12, 5.85, 5.62], [1.28, 0.77, 7.45], [1.07, 2.57, 5.56], [5.46, 8.72, 7.73], [7.74, 3.7, 2.16], [0.0, 4.23, 1.25], [1.61, 5.89, 11.17], [2.56, 5.42, 8.86], [7.42, 7.71, 4.94], [3.16, 3.26, 4.04], [6.4, 3.9, 8.35], [6.22, 6.23, 9.5], [6.35, 6.37, 1.42], [7.49, 11.16, 10.82], [2.39, 5.27, 6.21], [10.66, 7.37, 10.96], [3.43, 2.41, 1.48], [7.92, 9.39, 6.87], [5.03, 4.23, 2.49], [3.16, 7.58, 7.25], [5.33, 1.22, 10.19], [4.5, 8.84, 5.32], [6.85, 9.03, 0.95], [7.59, 0.86, 5.41], [8.97, 4.11, 8.84], [1.02, 7.5, 9.0], [0.49, 9.21, 7.02], [0.29, 6.24, 6.37], [10.49, 2.79, 10.5], [7.76, 1.83, 9.12], [2.21, 3.38, 10.57], [3.03, 0.91, 10.65], [4.71, 7.74, 0.21], [9.94, 7.46, 7.82], [3.78, 1.12, 8.42], [0.94, 1.76, 0.84], [9.77, 2.11, 1.69]], "Si": [[4.09, 8.86, 6.88], [2.42, 2.08, 0.28], [7.73, 9.57, 11.0], [6.85, 9.46, 8.11], [2.88, 0.49, 7.24], [8.79, 1.93, 5.63], [10.92, 2.7, 0.76], [10.11, 6.87, 6.32], [7.27, 0.04, 4.04], [7.5, 6.15, 5.41], [5.72, 7.98, 1.43], [11.19, 8.46, 8.28], [6.76, 0.69, 9.63], [7.81, 3.17, 8.24], [2.8, 4.84, 10.33], [4.62, 9.59, 3.89], [0.28, 1.89, 6.81], [6.09, 5.47, 8.11], [3.17, 5.98, 7.44], [0.41, 6.5, 10.09], [2.4, 2.05, 4.76], [3.59, 3.65, 2.53], [8.52, 2.41, 2.69], [1.15, 5.32, 1.47], [10.49, 3.72, 9.19], [8.33, 8.95, 5.37]]}}, "density": {"method": "The volume that VASP's r²SCAN+rVV10 gave after the learned potential's quench.", "known_error": "It was 4% from the measured density (root mean square) in 45 oxide glasses and dense films.", "g_per_cm3": 2.18}, "thermal_conductivity": {"method": "Calculated by the harmonic theory of Allen and Feldman, in r²SCAN+rVV10 without spin, by our plane-wave PAW DFT code. That relaxed the cell's atoms again at its volume, to 0.003 eV/Å, and found its force constants by perturbation theory, at 500 eV and Γ. They were interpolated to 4×4×4 wavevectors, with the long-ranged forces of the Born charges. A mode's diffusivity sums its couplings to the others by the heat flux, and we gave that sum's delta function a Gaussian's standard deviation of 1.6 meV, which is four spacings of the lower half of the modes. The modes have Bose–Einstein statistics, and the structure is frozen at every temperature. Anharmonicity, the long free paths of sound waves, any electrons' heat and a film's interfaces are left out.", "known_error": "It usually reads low, and it failed its check on films. For about 55 bulk oxide glasses at room temperature, it gave a median 0.8 of the measured value, and 0.65 to 1.1 for eight in ten. About a quarter of those were measured as diffusivities, which we multiplied by our own heat capacities. For 19 oxide and nitride films the median was 0.8 too, but that range was 0.5 to 1.6, and it predicted the changes between one laboratory's films no better than assuming none. In–Zn and In–Ga–Zn oxides read 0.45 to 0.75, and no oxide of Hf or Zr could be checked. Other temperatures are nearly unchecked, and the cold values can be much lower still, as Si₃N₄'s was at 100 K.", "at_300_k_w_per_m_k": 0.832, "along_x_y_and_z_at_300_k_w_per_m_k": [0.905, 0.676, 0.915], "by_temperature_w_per_m_k": {"100 K": 0.422, "150 K": 0.58, "200 K": 0.69, "250 K": 0.771, "300 K": 0.832, "400 K": 0.916, "500 K": 0.969, "600 K": 1.0}}, "dielectric_response": {"method": "Perturbation theory in r²SCAN+rVV10 by our DFT code, on a shifted 2×2×2 mesh, with the ions' part from the harmonic modes at Γ. One soft mode can dominate that part in a cell.", "known_error": "These weren't themselves checked against measurements. In 356 oxide cells both constants were a median 2% above those of a method in VASP, whose static constant erred by about 25% against measured oxides. That one was 1.6 to 1.8 times too high for five of nine films with much La or Zr, and only 0.4 to 0.6 of the four highest measured constants, those of Nb₂O₅, SrTa₂O₆, LaLuO₃ and a bismuth borate.", "electronic_dielectric_constant": 2.15, "static_dielectric_constant": 3.81, "mean_born_charges_e": {"Al": 2.67, "B": 2.17, "O": -1.58, "Si": 3.18}}, "run_times": ["r²SCAN+rVV10 relaxation, perturbation theory with a field and Allen–Feldman sums in our DFT code (98 atoms): 421 s on 16 vCPUs (AMD EPYC)."]}